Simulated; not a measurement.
{"title": "A matched pair for the selective deposition of Mo: MoF₆, with Si(nPr)(OMe)₃ as the inhibitor, on W(110) and on Si₃N₄", "precursor": "MoF₆ [molybdenum hexafluoride]", "inhibitor": "Si(nPr)(OMe)₃ [trimethoxy(propyl)silane]", "co-reactant": "H₂ [hydrogen]", "series": ["Selective deposition: each precursor, after Si(nPr)(OMe)₃ [trimethoxy(propyl)silane], on two surfaces. The first is bare W(110), and the second is amorphous Si₃N₄ with 4.3 NH₂ and 4.3 NH per nm²", "Selective deposition: MoF₆ [molybdenum hexafluoride], after each inhibitor, on two surfaces. The first is bare W(110), and the second is amorphous Si₃N₄ with 4.3 NH₂ and 4.3 NH per nm²"], "method": "Plane-wave PAW DFT, on periodic slabs. Learned potentials quenched any glass and proposed the poses and paths, and r²SCAN+rVV10 refined the lowest, so it gives the structures, bond lengths and charges. The other functionals' energies are single points on those structures, with hybrids only where the slab has a gap. A lower pose or path may exist, and only a few sorts of first reaction were searched. On a layer those were up to three sorts at what is left of the surface, and one attack on the inhibitor.", "known_errors": "Such calculations failed our test of whether they predict a measured selectivity. A kinetic rule, which we fixed beforehand, turned their energies into a call of growth on one surface, on the other, or with no selectivity. It was right for 22 of 50 published cases (44%), where always saying “no selectivity” is right for 25. Of the 25 selective cases it got 6 and had 3 backwards, and it called 9 of the other 25 selective. Where all the functionals agreed it was right for 19 of 38. On 24 further cases it got 11, as does that same guess. This tests the slabs, the energies and that rule together, and says nothing of any one energy's accuracy. The simpler comparisons of rates that are given here weren't tested themselves, and neither they nor the methods' agreement should be read as a forecast of whether or where a film grows. Each surface is one small, ideal patch, which is taken to stay as it is. A rate is that of the most reactive site that was found, however scarce, so a face with few such sites can seem as reactive as one with many. Steps, grain boundaries, dirt, later reactions, the precursor's decomposition in the gas and the growth of nuclei are left out, so a ratio of first steps' rates isn't a film's selectivity. This method's transition states missed our check against measurements: r²SCAN+rVV10 put 18 of 19, mostly of small molecules on silicon and metals, lower against the gas than experiments do, and was off by 0.38 eV on average (76% of their mean size, or 3.7 decades in a rate at 250 °C), and rev-vdW-DF2 by 0.30 eV (59%). A second check judged r²SCAN+rVV10's mean errors by pass marks that we fixed beforehand. Its measurements are mostly of small molecules, and its desorptions mostly of weakly bound ones, near 200 K. The 55 free-energy barriers to desorption from metals were 22% off, mostly too high, which passes, but is no better than guessing one value for all (rev-vdW-DF2 was 30% off, mostly too low, and misses). Without Au and Ag r²SCAN+rVV10's error is 32%, which would miss. The 31 on bare oxides and graphite were 18% off, which passes (rev-vdW-DF2 was 29% off, and misses). The 20 prefactors of desorption were 1.5 decades off, mostly too high, which only just passes, but is no better than guessing one value for all. The 16 free-energy barriers to a first reaction on metals were 26% off, mostly too low, which misses (rev-vdW-DF2 was 26% off, mostly too low, and misses). The 14 free-energy barriers to a layer's decomposition on metals were 51% off, mostly too high, which misses, and is no better than guessing one value for all (rev-vdW-DF2 was 50% off, and misses). The worst was four times too high, in a perfect layer that left its fragments no free site, and 3 more layers gave no value. The 10 chances that a precursor reacts at a collision were 4.2 decades off, too high in 8, which misses, and is no better than guessing one value for all (rev-vdW-DF2 was 4.0 decades off, too high in 8, and misses). About half of those references are our estimates from the dose that saturates a face, whereas the calculation is for its best site. The 12 chances that H₂ or CH₄ reacts at a collision with a metal were 1.6 decades off, too high in 12, which passes (rev-vdW-DF2 was 1.0 decades off, too high in 10, and passes). The 43 full layers' densities were 27% off, which misses. On metals the outcome was right for 42 of 43 molecules that react on heating, and 18 of 27 that leave whole, which misses. Another 5 of its slowest cases hadn't ended. No rate was checked for a precursor of Mo, Ru or Hf, on a native oxide, or for any precursor on a layer. The Si₃N₄ slab isn't in its lowest form. The values here count from the slab as it was prepared, unless they say otherwise.", "definitions": "Energies are electronic ones, in eV, with no zero-point term. A binding energy, a top and a reaction energy count from the surface and the molecule apart, and are negative where they lie lower. A reaction's top is its highest saddle, or what stands in for one, and its products may lie higher still. Its barrier is that top above the whole molecule's bound state, as it's given. No barrier was searched between that state and the gas or a path's start, so the desorption barrier is taken as the binding's size. A reaction's values are those of the site where its path was followed, and its product may lie lower at another. A table of the fastest reaction's rates takes each method's own fastest at each temperature. But on a layer each reaction's way in from the gas was followed too, and gives the top where it's the harder step. A layer's loss counts from the intact layer, with any co-reactant apart. It's that of one of the better-held molecules, so a weaker one may go sooner, and the last ones later. A method that has no value for it is given r²SCAN+rVV10's in the fates. Those and the uptakes are a freshly dosed layer's, before any co-reactant. A star marks what is bound to the surface, and ·H a molecule or ligand that has taken up a hydrogen.", "rates": {"about": "Rates are by transition-state theory, from each named method's energies on r²SCAN+rVV10's structures, with a value for each temperature. The spread is the range of the methods' logarithms. rev-vdW-DF2 and optB88-vdW are close kin, so their agreement shows little. Gases are ideal, with their translation, rigid rotation, symmetry number and spin. Calculated vibrations are r²SCAN+rVV10's harmonic ones, of the whole molecule and of the surface's light atoms that it engages. A small imaginary one counts as real, and any under 50 cm⁻¹ is raised to that. Estimated vibrations come from a rule of ours, which turns a gas's rigid motions into soft vibrations and is fitted to calculated ones, so their prefactors are only typical ones. On 919 calculated states, most of them outside that fit, it misses the free energy's thermal part by 12% on average (about 13-fold in a rate at 280 °C), and by far more with bulky ligands, so it's shifted to match a like calculated state where there is one. Every site is taken to cover 0.2 nm², to match the calculated one, to ignore its neighbours and to trap each molecule that strikes it while it's empty. Desorption follows from that by detailed balance. “At once” marks a constant over kT/h, about 10¹³ s⁻¹, where this theory fails and no spread is given. A reaction's rate is how fast an unreacted site is converted for good, if that were its only reaction. A product can fall back until its by-product leaves, or until a further step uses it up, which is assumed to take a second. Only the time that a site spends unreacted is counted, so a rate can exceed that step's. A reaction with no barrier, whose product lies below the bound molecule, is taken straight from the gas, with no wait as that molecule, so its rate is an upper limit. A layer's group that leaves as a molecule counts as lost only once it's in the gas. An H atom that splits off an arriving molecule on a metal is assumed not to return. The rate includes the wait for a molecule, so it can't exceed the collisions, and methods that all reach that limit may still differ on the barrier. Tunnelling, other conformers and a weakly bound molecule's free gliding are left out, so the spread isn't the whole error. These are single steps on an ideal face, and not rates of growth.", "celsius": [250, 400, 550], "pressures_Pa": {"precursor": 10, "inhibitor": 100, "co-reactant": 100}}, "surfaces": {"W(110)": {"is": "bare W(110)", "work_function_eV": {"r²SCAN+rVV10": 4.99}}, "Si₃N₄": {"is": "amorphous Si₃N₄ with 4.3 NH₂ and 4.3 NH per nm²", "note": "This is one patch of 1.2 nm² of one glass, whose sites differ from each other and from other patches'. Its top has tetrahedra that share an edge, which may be unusually reactive.", "slab's_band_edges_from_the_vacuum_eV": {"r²SCAN+rVV10": {"highest_filled": -4.53, "lowest_empty": -0.76}, "HSE06-D3(BJ)": {"highest_filled": -5.15, "lowest_empty": -0.75}}}}, "precursor_on_the_clean_surfaces": {"W(110)": {"cell": "1.13 nm², 64 atoms before the gas, 3×3 k-points and 570 eV", "whole_molecule": {"held_by": "4 bonds between its F and the face's W and 2 bonds between its Mo and the face's W", "shortest_distances_Å": {"its F to the face's W": 2.05, "its Mo to the face's W": 3.19}, "its_most_stretched_bond": "Mo–F, by 15%", "bader_charge_of_the_bound_molecule_e": -1.7, "binding_energy_eV": {"r²SCAN+rVV10": -3.48, "rev-vdW-DF2": -2.59, "optB88-vdW": -2.76, "spread": "0.89 eV (26%)"}, "vibrations": "calculated", "desorption": {"log10_prefactor_per_second_at_400_C": 16.0, "log10_rate_constant_per_second": {"r²SCAN+rVV10": [-16.4, -9.1, -4.5], "rev-vdW-DF2": [-7.8, -2.4, 0.9], "optB88-vdW": [-9.4, -3.7, -0.1], "spread": [8.6, 6.7, 5.4]}}}, "fastest_reaction_by_r²SCAN+rVV10_at_400_C": {"equation": "MoF₆ → MoF₄* + F* + F*, in which further bonds part too", "doubts": ["Some of these results are doubtful; see the notes after them."], "sort": "scission of its Mo–F bond", "lengths_at_its_top_Å": {"Mo–F, parting": 2.26}, "bader_charge_of_the_gas's_atoms_at_its_end_e": -3.01, "barrier_eV": {"r²SCAN+rVV10": 0.24, "rev-vdW-DF2": -0.02, "optB88-vdW": 0.05, "spread": "0.26 eV (108%)"}, "reaction_energy_eV": {"r²SCAN+rVV10": -5.88, "rev-vdW-DF2": -4.99, "optB88-vdW": -5.07, "spread": "0.89 eV (15%)"}, "vibrations": "calculated and estimated", "log10_prefactor_per_second_at_400_C": 12.7, "notes_on_the_results": {"doubts": ["One of its bonds parts where no saddle was located, so its saddle is that of another stage.", "Its saddle is very loose, or another motion's.", "Bonds other than its own changed too, and the energies include that.", "Its reaction energy is that of a lower form of the product, to which no way was calculated."]}}, "other_reactions": [{"equation": "MoF₆ → MoF₄* + F* + F*", "doubts": ["Some of these results are doubtful; see the notes after them."], "r²SCAN+rVV10": {"reaction_energy_eV": -5.97}, "notes_on_the_results": {"doubts": ["No path was found.", "Its reaction energy is that of a lower form of the product, to which no way was calculated."]}}]}, "Si₃N₄": {"cell": "1.16 nm², 105 atoms before the gas, 1×1 k-points and 570 eV", "whole_molecule": {"held_by": "1 bond between its Mo and the face's N and 4 hydrogen bonds between its F and the face's H", "shortest_distances_Å": {"its Mo to the face's N": 2.32, "its F to the face's H": 2.12}, "bader_charge_of_the_bound_molecule_e": -0.38, "binding_energy_eV": {"r²SCAN+rVV10": -1.23, "rev-vdW-DF2": -0.95, "optB88-vdW": -1.14, "HSE06-D3(BJ)": -1.15, "spread": "0.28 eV (23%)"}, "vibrations": "calculated", "desorption": {"log10_prefactor_per_second_at_400_C": 17.3, "log10_rate_constant_per_second": {"r²SCAN+rVV10": [7.0, 9.3, 10.8], "rev-vdW-DF2": [9.7, 11.4, 12.5], "optB88-vdW": [7.9, 10.0, 11.3], "HSE06-D3(BJ)": [7.8, 9.9, 11.3], "spread": [2.7, 2.1, 1.7]}}}, "fastest_reaction_by_r²SCAN+rVV10_at_400_C": {"equation": "N–H* + MoF₆ → N–MoF₅* + HF", "doubts": ["Some of these results are doubtful; see the notes after them."], "sort": "exchange of its F with the face's N–H", "lengths_at_its_top_Å": {"N–H, parting": 1.43, "Mo–F, parting": 1.9, "Mo–N, forming": 2.2}, "barrier_eV": {"r²SCAN+rVV10": 0.59, "rev-vdW-DF2": 0.58, "optB88-vdW": 0.62, "HSE06-D3(BJ)": 0.6, "spread": "0.04 eV (7%)"}, "reaction_energy_with_the_by_product_in_the_gas_eV": {"r²SCAN+rVV10": -0.37, "rev-vdW-DF2": -0.33, "optB88-vdW": -0.47, "HSE06-D3(BJ)": -0.64, "spread": "0.31 eV (84%)"}, "desorption_barrier_of_the_by_product_eV": {"r²SCAN+rVV10": 0.44, "rev-vdW-DF2": 0.39, "optB88-vdW": 0.44, "HSE06-D3(BJ)": 0.35, "spread": "0.09 eV (20%)"}, "vibrations": "calculated", "log10_prefactor_per_second_at_400_C": 12.1, "notes_on_the_results": {"doubts": ["Another proposed path, which might be lower, came to nothing in DFT."]}}, "other_reactions": [{"equation": "MoF₆ → MoF₅* + F*, opening one of the face's Si–N bonds", "r²SCAN+rVV10": {"reaction_energy_eV": -1.85}, "notes_on_the_results": {"doubts": ["At 400 °C its product mostly falls back."]}}]}}, "inhibitor_on_the_clean_surfaces": {"W(110)": {"cell": "1.13 nm², 64 atoms before the gas, 3×3 k-points and 540 eV", "doubts": ["Some of these results are doubtful; see the notes after them."], "whole_molecule": {"held_by": "2 bonds between its Si and the face's W and 4 bonds between its O and the face's W", "shortest_distances_Å": {"its Si to the face's W": 2.61, "its O to the face's W": 2.15}, "its_most_stretched_bond": "Si–O, by 26%", "bader_charge_of_the_bound_molecule_e": -0.95, "binding_energy_eV": {"r²SCAN+rVV10": -2.41, "rev-vdW-DF2": -2.03, "optB88-vdW": -2.0, "spread": "0.41 eV (17%)"}, "vibrations": "calculated", "desorption": {"log10_prefactor_per_second_at_400_C": 21.5, "log10_rate_constant_per_second": {"r²SCAN+rVV10": [-1.0, 4.0, 7.2], "rev-vdW-DF2": [2.7, 6.9, 9.6], "optB88-vdW": [3.0, 7.2, 9.7], "spread": [4.0, 3.2, 2.5]}}}, "fastest_reaction_by_r²SCAN+rVV10_at_400_C": {"equation": "Si(nPr)(OMe)₃ → C₆H₁₅O₃Si* + H*, by C–H scission", "doubts": ["Some of these results are doubtful; see the notes after them."], "sort": "scission of one of its C–H bonds", "lengths_at_its_top_Å": {"C–H, parting": 1.46}, "bader_charge_of_the_gas's_atoms_at_its_end_e": -1.93, "barrier_eV": {"r²SCAN+rVV10": 0.49, "rev-vdW-DF2": 0.49, "optB88-vdW": 0.56, "spread": "0.07 eV (14%)"}, "top_eV": {"r²SCAN+rVV10": -1.93, "rev-vdW-DF2": -1.54, "optB88-vdW": -1.44, "spread": "0.49 eV (25%)"}, "reaction_energy_eV": {"r²SCAN+rVV10": -3.48, "rev-vdW-DF2": -2.91, "optB88-vdW": -2.77, "spread": "0.71 eV (20%)"}, "vibrations": "calculated and estimated", "log10_prefactor_per_second_at_400_C": 13.6, "notes_on_the_results": {"doubts": ["In its product's settled form a further bond (Si–O) is 53% longer than in the gas, and so has all but parted.", "Its reaction energy is that of a lower form of the product, to which no way was calculated."]}}, "log10_rate_of_the_fastest_reaction_per_site_per_second": {"r²SCAN+rVV10": [5.3, 5.2, 5.2], "rev-vdW-DF2": [5.3, 5.2, 5.1], "optB88-vdW": [5.3, 5.2, 5.1], "spread": [0.0, 0.0, 0.1]}, "other_reactions": [{"equation": "Si(nPr)(OMe)₃ → Si(nPr)(OMe)₂* + OMe*", "doubts": ["Some of these results are doubtful; see the notes after them."], "r²SCAN+rVV10": {"reaction_energy_eV": -3.14}, "notes_on_the_results": {"doubts": ["Its reaction energy is that of a lower form of the product, to which no way was calculated."]}}], "notes_on_the_results": {"doubts": ["The bound molecule has a bond far longer than in the gas (Si–O, by 26%), so it's only loosely called whole."]}}, "Si₃N₄": {"cell": "1.16 nm², 105 atoms before the gas, 1×1 k-points and 540 eV", "whole_molecule": {"held_by": "3 hydrogen bonds between its O and the face's H", "shortest_distances_Å": {"its O to the face's H": 2.13}, "bader_charge_of_the_bound_molecule_e": -0.01, "binding_energy_eV": {"r²SCAN+rVV10": -0.92, "rev-vdW-DF2": -0.81, "optB88-vdW": -1.1, "HSE06-D3(BJ)": -0.98, "ωB97M-V": -1.02, "spread": "0.29 eV (32%)"}, "vibrations": "calculated", "desorption": {"log10_rate_constant_per_second": {"r²SCAN+rVV10": [11.8, "at once", "at once"], "rev-vdW-DF2": [12.9, "at once", "at once"], "optB88-vdW": [10.1, 12.2, "at once"], "HSE06-D3(BJ)": [11.3, 13.1, "at once"], "ωB97M-V": [10.9, 12.8, "at once"], "spread": [2.8, null, null]}}}, "fastest_reaction_by_r²SCAN+rVV10_at_400_C": {"equation": "N–H* + Si(nPr)(OMe)₃ → N–Si(nPr)(OMe)₂* + MeOH", "sort": "exchange of its OMe with the face's N–H", "lengths_at_its_top_Å": {"N–H, parting": 1.06, "Si–O, parting": 2.54, "H–O, forming": 1.56, "Si–N, forming": 1.83}, "barrier_eV": {"r²SCAN+rVV10": 1.37, "rev-vdW-DF2": 1.28, "optB88-vdW": 1.34, "HSE06-D3(BJ)": 1.37, "ωB97M-V": 1.48, "spread": "0.20 eV (15%)"}, "top_eV": {"r²SCAN+rVV10": 0.45, "rev-vdW-DF2": 0.47, "optB88-vdW": 0.24, "HSE06-D3(BJ)": 0.4, "ωB97M-V": 0.47, "spread": "0.23 eV (51%)"}, "reaction_energy_with_the_by_product_in_the_gas_eV": {"r²SCAN+rVV10": -0.14, "rev-vdW-DF2": -0.08, "optB88-vdW": -0.25, "HSE06-D3(BJ)": -0.33, "ωB97M-V": -0.2, "spread": "0.25 eV (179%)"}, "desorption_barrier_of_the_by_product_eV": {"r²SCAN+rVV10": 0.53, "rev-vdW-DF2": 0.48, "optB88-vdW": 0.59, "HSE06-D3(BJ)": 0.5, "ωB97M-V": 0.55, "spread": "0.11 eV (21%)"}, "vibrations": "calculated", "log10_prefactor_per_second_at_400_C": 10.9}, "log10_rate_of_the_fastest_reaction_per_site_per_second": {"r²SCAN+rVV10": [-8.2, -7.2, -6.5], "rev-vdW-DF2": [-8.5, -7.4, -6.6], "optB88-vdW": [-6.2, -5.6, -5.2], "HSE06-D3(BJ)": [-7.7, -6.8, -6.2], "ωB97M-V": [-8.4, -7.3, -6.6], "spread": [2.3, 1.8, 1.4]}}}, "inhibitor_layers": {"W(110)": {"form": "a layer of SiC₅H₁₃O₂ and CH₂O from Si(nPr)(OMe)₃, held by Si–W and O–W bonds (Si(nPr)(OMe)₃ → SiC₅H₁₃O₂* + CH₂O* + ½ H₂)", "doubts": ["Some of these results are doubtful; see the notes after them."], "molecules_in_the_cell": 3, "molecules_per_nm2": 2.0, "height_Å": 6.3, "bonds_to_the_face_of_its_largest_fragment": {"Si–W": {"for_each_molecule": 1.0, "mean_Å": 2.51}, "O–W": {"for_each_molecule": 2.0, "mean_Å": 2.21}}, "share_of_the_face_hidden_from_above": 0.98, "widest_opening_from_above_Å": 0.8, "widest_opening_with_one_missing_Å": 5.0, "energy_of_adding_the_first_eV": {"r²SCAN+rVV10": -2.94, "rev-vdW-DF2": -2.58, "optB88-vdW": -2.53, "spread": "0.41 eV (14%)"}, "loss_by_heat": {"equation": "C₅H₁₃O₂Si* → C₃H₇* + C₂H₆O₂Si*", "doubts": ["Some of these results are doubtful; see the notes after them."], "top_eV": {"r²SCAN+rVV10": 1.56, "rev-vdW-DF2": 1.5, "optB88-vdW": 1.53, "spread": "0.06 eV (4%)"}, "reaction_energy_eV": {"r²SCAN+rVV10": 1.3, "rev-vdW-DF2": 1.28, "optB88-vdW": 1.33, "spread": "0.05 eV (4%)"}, "vibrations": "estimated", "notes_on_the_results": {"doubts": ["By r²SCAN+rVV10 at 400 °C its product mostly falls back, so its rate of crossing is an upper limit on its decomposing by this path.", "A stretch of its way has no located saddle, and a higher one may lie there.", "Its top has no imaginary vibration among the atoms that were moved, so it's very flat, or needs more of the face to move.", "In C₅H₁₃O₂Si* → C₃H₇* + C₂H₆O₂Si* nothing was followed to the gas. Its products lie where the path ended, which may be far above their lowest places. So the molecule may decompose nearly as fast as it crosses that top.", "Its molecules also rest on the face by a fully bonded N, O or S. Scissions at that atom weren't searched, so the layer may go far sooner than this."]}}, "notes_on_the_results": {"doubts": ["The program warned of the cell with 4 molecules (density in vacuum)."]}}, "Si₃N₄": {"no_layer": "No layer was built, since by r²SCAN+rVV10 the whole molecule leaves within a second even at 100 °C, and no reaction that was found would leave a lasting product within an hour at 1 kPa and up to 400 °C."}}, "precursor_on_a_full_layer": {"W(110)": {"note": "These take the layer as given, though r²SCAN+rVV10 doesn't show it to stay at 400 or 550 °C.", "cell": "1.48 nm², with 159 atoms in the slab and its layer, 2×2 k-points and a cutoff of 570 eV", "doubts": ["Some of these results are doubtful; see the notes after them."], "not_searched": ["No further reaction was searched, since in the learned potential the precursor reacts freely with the face itself."], "whole_molecule": {"held_by": "the charge that it has traded with the surface, with no bond or hydrogen bond, going by distances", "shortest_distances_Å": {"its F to an inhibitor's H": 2.0}, "height_of_its_Mo_above_the_undisturbed_layer's_highest_heavy_atom_Å": -0.4, "bader_charge_of_the_bound_molecule_e": -0.98, "binding_energy_eV": {"r²SCAN+rVV10": -2.29, "rev-vdW-DF2": -1.9, "optB88-vdW": -2.21, "spread": "0.39 eV (17%)"}, "vibrations": "estimated", "desorption": {"log10_prefactor_per_second_at_400_C": 15.3, "log10_rate_constant_per_second": {"r²SCAN+rVV10": [-5.3, -0.7, 2.2], "rev-vdW-DF2": [-1.6, 2.2, 4.6], "optB88-vdW": [-4.6, -0.2, 2.6], "spread": [3.7, 2.9, 2.4]}}}, "fastest_reaction_by_r²SCAN+rVV10_at_400_C": {"equation": "MoF₆ → its products* (Mo–F parted)", "doubts": ["Some of these results are doubtful; see the notes after them."], "sort": "the reaction of a pose as DFT relaxed it", "reaction_energy_eV": {"r²SCAN+rVV10": -2.87, "rev-vdW-DF2": -2.14, "optB88-vdW": -2.57, "spread": "0.73 eV (25%)"}, "vibrations": "estimated", "notes_on_the_results": {"doubts": ["No barrier was found on the path to its product, so its rate is an upper limit.", "That nothing hinders its way from the gas is the learned potential's finding alone.", "The search moved inhibitors by up to 2.5 Å across the face, and the energies include that. No barrier to those moves was calculated, so the layer may block more than this shows."]}}, "log10_rate_of_the_fastest_reaction_per_site_per_second": {"r²SCAN+rVV10": [4.2, 4.1, 3.9], "rev-vdW-DF2": [4.2, 2.7, 0.4], "optB88-vdW": [4.2, 4.1, 2.6], "spread": [0.0, 1.4, 3.5]}, "notes_on_the_results": {"doubts": ["The bound precursor is partly or wholly an ion, with no bond to the face or the layer. Such ions repel, so this binding holds only for about one to a cell, and doesn't show that they would fill the sites. No hybrid checked that transfer of charge, which semilocal functionals tend to overstate."]}}}, "precursor_on_a_layer_with_one_molecule_missing": {"W(110)": {"note": "These take the layer as given, though r²SCAN+rVV10 doesn't show it to stay at 400 or 550 °C.", "cell": "1.48 nm², with 134 atoms in the slab and its layer, 2×2 k-points and a cutoff of 570 eV", "not_searched": ["No further reaction was searched, since in the learned potential the precursor reacts freely with the face itself."], "whole_molecule": {"held_by": "bonding of its F to the face's W", "shortest_distances_Å": {"its F to the face's W": 2.07}, "height_of_its_Mo_above_the_undisturbed_layer's_highest_heavy_atom_Å": -1.7, "bader_charge_of_the_bound_molecule_e": -1.65, "binding_energy_eV": {"r²SCAN+rVV10": -4.17, "rev-vdW-DF2": -3.26, "optB88-vdW": -3.62, "spread": "0.91 eV (22%)"}, "vibrations": "estimated", "desorption": {"log10_prefactor_per_second_at_400_C": 16.6, "log10_rate_constant_per_second": {"r²SCAN+rVV10": [-22.6, -13.8, -8.3], "rev-vdW-DF2": [-13.8, -7.0, -2.7], "optB88-vdW": [-17.2, -9.7, -4.9], "spread": [8.8, 6.8, 5.6]}}}, "fastest_reaction_by_r²SCAN+rVV10_at_400_C": {"equation": "MoF₆ → its products* (Mo–F parted)", "doubts": ["Some of these results are doubtful; see the notes after them."], "sort": "the reaction of a pose as DFT relaxed it", "reaction_energy_eV": {"r²SCAN+rVV10": -5.6, "rev-vdW-DF2": -4.75, "optB88-vdW": -4.98, "spread": "0.85 eV (15%)"}, "vibrations": "estimated", "notes_on_the_results": {"doubts": ["No barrier was found on the path to its product, so its rate is an upper limit.", "That nothing hinders its way from the gas is the learned potential's finding alone.", "The search met a form of the layer that lies 0.20 eV below the one that it was given, and its energies count from that."]}}, "log10_rate_of_the_fastest_reaction_per_site_per_second": {"r²SCAN+rVV10": [4.2, 4.1, 4.1], "rev-vdW-DF2": [4.2, 4.1, 4.1], "optB88-vdW": [4.2, 4.1, 4.1], "spread": [0.0, 0.0, 0.0]}, "other_reactions": [{"doubts": ["Some of these results are doubtful; see the notes after them."], "r²SCAN+rVV10": {"reaction_energy_eV": -4.95}, "notes_on_the_results": {"doubts": ["Its top is a constrained structure, and no saddle.", "Its top is a structure with its reacting bonds held near the proposed lengths, since DFT's own scan from there met no smooth crest (a tenth of such scans rose by over 0.2 eV and then fell).", "The search met a form of the layer that lies 0.20 eV below the one that it was given, and its energies count from that.", "Other bonds changed too, or an inhibitor was pushed up, and the energies include that."]}}], "notes_on_the_results": {"doubts": ["The search met a form of the layer that lies 0.20 eV below the one that it was given, and its energies count from that."]}}}, "comparison": {"about": "These are calculated steps on ideal slabs, and no forecast of whether or where a film grows, even where the methods agree. A rule that we built on such steps called 22 of 50 published cases of selective deposition rightly (44%), where always saying “no selectivity” gets 25. What follows comes from the same states as the rates above. The precursor's uptake is how often an empty site gains it for at least a second. Where the bound molecule stays that long, every collision is assumed to count, less any that a calculated saddle before that state turns back. Otherwise it's the collisions times the chance of its likeliest reaction that leaves its central atom there. It has a range where a product can fall back or carry that atom off, or where the whole molecule, if it ignored its neighbours, would fill most sites but leaves within a second, as the further step that uses that state up takes a second or no time. Where r²SCAN+rVV10 has a by-product leave within that second, its calculated exit is the further step, and gives no range. By our own criterion the inhibitor stays where a lone molecule takes the layer's form within 100 s at 100 Pa, and then can't return to the gas within a second. A form that loses an H to a metal, or an acidic one to a bare metallic nitride's N or a metal's adsorbed O (whose hop to the metal is assumed), stays instead unless it's over 0.2 eV uphill in free energy, with that H adsorbed or gone as H₂ at 0.1 Pa, and always where we lack the H's energy. The layer is then taken to be complete, unless heat removes one of its molecules, or takes one over the top of a scission on a metal (other than a β hydrogen's), within a second, which may only thin it, and the precursor then has no rate. Nor has it where a form that wouldn't last crosses such a top, or loses one of two fragments other than H, sooner than it returns to the gas. Otherwise, where no form stays the surface is taken to be clean, though a few molecules may still break there, and where only another form does, whose layer wasn't calculated, the precursor has no rate. A layer is full by our own cut-off on what a further molecule gains, and a missing molecule's site is as it was before the inhibitor came. Further bonds, cross-links and reactions of a molecule's leftover ligands are left out, and only a few sorts of loss were searched. A form that has given off a by-product is assumed not to return, though on a hydroxylated oxide it might, by taking a neighbouring OH's proton.", "the_inhibitor's_fate": {"W(110)": {"note": "These leave out a possible way of decomposing, which wasn't searched.", "r²SCAN+rVV10": ["stays unless it decomposes", "thins or decomposes", "thins or decomposes"], "rev-vdW-DF2": ["stays unless it decomposes", "thins or decomposes", "thins or decomposes"], "optB88-vdW": ["stays unless it decomposes", "thins or decomposes", "thins or decomposes"]}, "Si₃N₄": {"r²SCAN+rVV10": ["reacts too slowly to stay", "reacts too slowly to stay", "reacts too slowly to stay"], "rev-vdW-DF2": ["reacts too slowly to stay", "reacts too slowly to stay", "reacts too slowly to stay"], "optB88-vdW": ["reacts too slowly to stay", "reacts too slowly to stay", "reacts too slowly to stay"], "HSE06-D3(BJ)": ["reacts too slowly to stay", "reacts too slowly to stay", "reacts too slowly to stay"], "ωB97M-V": ["reacts too slowly to stay", "reacts too slowly to stay", "reacts too slowly to stay"]}}, "log10_of_the_precursor's_uptake_on_W(110)_over_that_on_Si₃N₄": {"without the inhibitor": {"r²SCAN+rVV10": [0.2, 1.0, 1.7], "rev-vdW-DF2": [2.2, 2.9, 3.3], "optB88-vdW": [0.5, 1.8, "1.4 to 2.4"], "spread": [2.0, 1.9, 1.9]}}, "at_400_C": {"the inhibitor": "By r²SCAN+rVV10, on W(110) the inhibitor thins or decomposes, and on Si₃N₄ it reacts too slowly to stay. On W(110) heat breaks up a better-held molecule of the layer in very roughly 10^-1 s (C₅H₁₃O₂Si* → C₃H₇* + C₂H₆O₂Si*, +1.3 eV), though its fragments may rejoin. What that leaves can differ from the calculated gap.", "without the inhibitor": "By r²SCAN+rVV10, on W(110) the precursor binds by 3.5 eV and stays, and is assumed to be taken up at every collision, which is an upper limit, as any barrier on its way in is left out. On Si₃N₄ the precursor is taken up by reacting (N–H* + MoF₆ → N–MoF₅* + HF), at about 10^3 s⁻¹. Its calculated uptake is at least tenfold faster on W(110) by all 3 methods. It's over 1 s⁻¹ on both by all 3 methods."}}, "run_times": {"about": "Measured hours of all the calculations that this pair draws on, most of which other records share. A card is a GPU.", "programs": ["dft", "dft", "PET-MAD-S 1.6.0", "dft-python", "simple-dftd3 1.7"], "r²SCAN+rVV10": {"core_hours": 2157.13, "card_hours": 0.62}, "rev-vdW-DF2": {"core_hours": 162.49}, "optB88-vdW": {"core_hours": 170.47}, "HSE06-D3(BJ)": {"core_hours": 0.92, "card_hours": 0.08}, "ωB97M-V": {"core_hours": 0.09, "card_hours": 0.05}, "searches, and other runs": {"core_hours": 446.19, "card_hours": 0.17}}}